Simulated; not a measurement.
{"material": "amorphous Ga₂₂Se₇₈", "nominal_atomic_percent": {"Ga": 22.0, "Se": 78.0}, "how_its_cells_were_made": "A learned potential (a NEP) cooled 6 melts of about 100 atoms (starting temperature 1200 K) at 0.7 K/ps, under 0.3 GPa, and another, PET-MAD, annealed them. VASP, in r²SCAN+rVV10 without spin, then relaxed each glass's atoms and volume at 0 K. The melts were cooled under a load, which was chosen to bring six trial glasses near their measured densities. So fast a quench leaves more disorder than a real glass has, and the composition may really crystallise or unmix.", "cells": 6, "density": {"method": "The volume that VASP's r²SCAN+rVV10 gave after the learned potential's quench.", "known_error": "It was about 4% under the measured density in 32 chalcogenide glasses and films.", "g_per_cm3": 4.47}, "thermal_conductivity": {"method": "Calculated by the harmonic theory of Allen and Feldman, in r²SCAN+rVV10 without spin, by our plane-wave PAW DFT code. That relaxed each cell's atoms again at its volume, to 0.003 eV/Å, and found its force constants by perturbation theory, at 420 eV and Γ. They were interpolated to 4×4×4 wavevectors. The long-ranged forces of the Born charges are left out in every cell, where the filled and empty levels at that k-point, which may be a defect's, lie within 0.5 eV, and the levels there are smeared by 0.05 eV. A mode's diffusivity sums its couplings to the others by the heat flux, and we gave that sum's delta function a Gaussian's standard deviation of 0.37 to 0.39 meV, which is four spacings of the lower half of the modes. The modes have Bose–Einstein statistics, and the structure is frozen at every temperature. Anharmonicity, the long free paths of sound waves, any electrons' heat and a film's interfaces are left out.", "known_error": "It usually reads low, and it failed its check on changes. For about 35 chalcogenide glasses and films at room temperature, it gave a median of about 0.75 of the measured value, and 0.6 to 1.15 for eight in ten. Most bulk selenides read about 0.7, as did Ge₂Sb₂Te₅, the best-measured film, while one laboratory's films and two Te-rich glasses mostly read high. It followed the changes among bulk Ge–Ga–Se glasses, but among like tellurides it did worse than assuming none. Other temperatures are unchecked, and many such glasses soften or crystallise below 600 K.", "numerical_tests": "In tests on about ten chalcogenide cells, another k-point moved the value at 300 K by up to 4%, and the recommended 500 eV by about 1% at most. Leaving out the Born charges' forces lowered it by 2 to 6%. VASP's force constants, with our own sum, gave 7% more in one cell. Twice the atoms moved GeSe₂'s by −1 ± 3%.", "at_300_k_w_per_m_k": 0.156, "its_standard_error_over_the_cells": 0.004, "by_cell_at_300_k_w_per_m_k": {"1": 0.147, "2": 0.146, "3": 0.173, "4": 0.161, "5": 0.149, "6": 0.159}, "thermal_diffusivity_at_300_k_mm2_per_s": 0.113, "by_temperature_w_per_m_k": {"100 K": 0.141, "150 K": 0.149, "200 K": 0.153, "250 K": 0.155, "300 K": 0.156, "400 K": 0.157, "500 K": 0.157, "600 K": 0.158}}, "minimum_thermal_conductivity": {"method": "Cahill and Pohl's formula, for comparison, with the speeds of sound from Voigt's averages of VASP's r²SCAN+rVV10 elastic constants. For those a learned potential proposed how the ions follow a strain.", "known_error": "It reads high. For about 35 chalcogenides, the value at 300 K was a median 1.3 times the measured one, and 1.1 to 2.1 for eight in ten. Such cells' Young's moduli average about 14% under the measured ones, so the speeds are probably a little low.", "longitudinal_and_transverse_speeds_km_per_s": [2.37, 1.28], "at_300_k_w_per_m_k": 0.29, "at_high_temperature_w_per_m_k": 0.29}, "thermodynamics": {"method": "Our harmonic sums over the same r²SCAN+rVV10 modes of our DFT code, at constant volume.", "known_error": "They weren't checked against measurements. They leave out anharmonicity, expansion, the glass transition and the configurational entropy.", "heat_capacity_j_per_g_k": {"100 K": 0.226, "150 K": 0.27, "200 K": 0.291, "250 K": 0.302, "300 K": 0.308, "400 K": 0.315, "500 K": 0.318, "600 K": 0.32}, "vibrational_entropy_at_300_k_j_per_k_and_mole_of_atoms": 41.4, "zero_point_energy_mev_per_atom": 26.3}, "vibrations": {"method": "Our sums over the same harmonic r²SCAN+rVV10 modes and Allen–Feldman diffusivities of our DFT code, with the cells pooled. A participation ratio is 1 where all atoms share a mode's energy equally.", "known_error": "They weren't checked against measurements. In four cells of various glasses, VASP's wavenumbers agreed within about 5 cm⁻¹ (root mean square). So small a cell describes the lowest band poorly, and overstates a localised mode's participation ratio.", "columns": ["per cent of the modes", "their mean diffusivity in mm²/s", "per cent of the conductivity at 300 K", "their mean participation ratio at Γ"], "by_wavenumber_per_cm": {"0 to 20": [2.5, 0.458, 10.6, 0.31], "20 to 40": [8.3, 0.281, 21.5, 0.4], "40 to 60": [10.9, 0.208, 21.1, 0.45], "60 to 80": [11.2, 0.161, 16.6, 0.46], "80 to 100": [10.3, 0.133, 12.5, 0.45], "100 to 120": [8.4, 0.093, 7.1, 0.39], "120 to 140": [4.6, 0.05, 2.1, 0.28], "140 to 160": [1.7, 0.008, 0.1, 0.08], "160 to 180": [4.1, 0.021, 0.7, 0.14], "180 to 200": [5.2, 0.022, 1.0, 0.15], "200 to 220": [5.9, 0.025, 1.3, 0.17], "220 to 240": [6.9, 0.027, 1.5, 0.19], "240 to 260": [7.5, 0.029, 1.8, 0.18], "260 to 280": [8.8, 0.023, 1.6, 0.16], "280 to 300": [3.4, 0.012, 0.3, 0.08], "300 to 320": [0.3, 0.001, 0.0, 0.03]}}, "run_times": ["r²SCAN+rVV10 relaxation, perturbation theory and Allen–Feldman sums in our DFT code, 6 runs (100 atoms): 2,537 to 3,661 s each on 16 vCPUs (AMD EPYC)."]}